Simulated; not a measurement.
{"formula": "SrNH", "space_group": "Pnma", "property": "point defect", "of": {"defect": "interstitial N"}, "method": {"name": "r²SCAN supercell at one k-point, searched from several starting structures in PBEsol, corrected for its size, and set against HSE06's band edges", "program": "VASP 6.6.1, with our DFT code for the band edges and the permittivity, and pydefect 0.10.1 for the correction"}, "notes": ["Charges from +3 to −3 were calculated, in a supercell of 72 atoms whose images lie 10.2 Å apart. There, at one mean-value k-point, away from Γ, VASP relaxed 25 defect structures with PBEsol, and then, with r²SCAN, the best at each charge that the defect held. A relaxation stops, often at its first step in the second functional, once it is predicted to gain under 4 meV more in the first or 8 meV in the second, and that gain is counted. One that runs out of steps may have up to 50 meV left. The size correction (after Kumagai and Oba) uses a static permittivity of 18 to 45 by axis.", "Each charge's spin was chosen at a k-point that splits degenerate levels, and in PBEsol unless another came close there, so a higher one may be the true one. Only its likeliest places were calculated, so a lower one may have been missed. Only the nearest neighbours are listed, so longer bonds may be left out.", "The remaining notes are on the crystal's structure and ground state.", "The gap in r²SCAN is typically 20 to 30% too narrow, by our tests."], "caution": "Some of these results are doubtful; see the notes after them.", "structure": {"cell": {"a": 7.535, "b": 3.945, "c": 5.6}, "sites": [["Sr", "4c", 0.1472, 0.25, 0.1918], ["N", "4c", 0.1156, 0.25, 0.7371], ["H", "4c", 0.018, 0.25, 0.6084]], "relaxed_in": "r²SCAN", "starting_structure": "a calculated one from the Materials Project"}, "values": {"stable_charges": null, "transition_levels": null, "formation_energy_with_fermi_level_at_valence_band_top_eV": null, "formation_energy_with_fermi_level_in_mid_gap_eV": null}, "ground_state": {"method": "r²SCAN", "program": "our DFT code", "energy_above_hull_meV_per_atom": 0, "magnetic_order": "none"}, "notes_on_the_results": {"notes": ["The band edges are HSE06's, by our DFT code, 3.2 eV apart. Aligned by the mean electrostatic potential, HSE06's valence-band top lies 0.55 eV below r²SCAN's, and its conduction-band bottom 0.23 eV above r²SCAN's, whose gap is 2.38 eV with the supercell's settings. Unless it is said below, a deep level stays put while those edges move, so its depth changes by that edge's shift.", "The defect's levels aren't settled, since at a charge of +3 and −2 a run didn't finish or didn't settle.", "The study goes on without counting those runs of the defect, so none of the numbers below is settled. As the Fermi level rises through the gap, the defect's charge goes from +3 to +2, then +1, then −1, then −3. (+3/+2) lies 0.27 eV above the valence-band top and 2.90 eV below the conduction-band bottom. (+2/+1) lies 0.92 eV above the valence-band top and 2.25 eV below the conduction-band bottom. (+1/−1) lies 1.93 eV above the valence-band top and 1.24 eV below the conduction-band bottom. It takes more than one electron at once, but there the charge 0 lies 0.06 eV higher, so near that a negative U isn't shown. (−1/−3) lies 3.13 eV above the valence-band top and 0.04 eV below the conduction-band bottom. It takes more than one electron at once (negative U), and there the charge −2 lies 0.99 eV higher.", "At a charge of −3, it has 4 H at 1.87 to 1.96 Å and 4 Sr at 2.29 to 2.41 Å, and 4 H atoms have moved 1.1 to 1.2 Å towards it. At a charge of −1, it has 1 H at 1.05 Å. At a charge of +1, with two unpaired electrons and 84% of the atoms' spin on two N, it has 1 N at 1.26 Å, and one H atom has moved 1.9 Å away from it. At a charge of +2, with one unpaired electron and 85% of the atoms' spin on two N, it has 1 N at 1.19 Å, and one H atom has moved 1.9 Å away from it. At a charge of +3, it has 1 N at 1.15 Å, and one H atom has moved 1.9 Å away from it.", "Formation energy, not settled: 1.76 eV with the Fermi level in mid-gap (−1.02 eV at the valence-band top and 0.78 eV at the conduction-band bottom), under the conditions of growth that favour the defect most, with a chemical potential, counted from the element at 0 K, of −1.03 eV for N, in equilibrium with N₂ gas at 1000 K and 1 bar. Under the conditions that favour it least, it costs 0.12 eV more. Where the energy is below zero, the defect would form until it had moved the Fermi level.", "At a charge of −1 the defect can capture a hole from the valence-band top, which frees 1.87 eV. Its luminescence isn't settled, since its levels aren't, so these numbers are only for information. The atoms then rearrange, by 17.6 amu^½ Å in mass-weighted distance, and give 1.10 eV to phonons, so the emission peaks at 0.78 eV. Of that relaxation, 0.40 eV is the correction for the cell's size, mostly for the ions' polarisation beyond it. The motion and its forces are only those within the cell. An atom moves by 1.5 Å or more, so that distance is too long if a like site lies nearer. By the forces that set off that motion, the phonons' mean energy is 71 meV, and so the Huang–Rhys factor is 15. That makes the band 0.66 eV wide at half its height in the cold, and 0.70 eV at 300 K. The two states' parabolas cross 0.14 eV up, which is the classical barrier to capture without light. Any error in HSE06's gap passes into these energies. This capture is at the level (0/−1), 1.87 eV above the valence-band top and 1.30 eV below the conduction-band bottom. That isn't among the levels above, since the state at a charge of 0 misses being stable by 0.06 eV where it comes nearest. In that state, with one unpaired electron and 84% of the atoms' spin on two N, it has 1 N at 1.32 Å, and one H atom has moved 1.9 Å away from it.", "At a charge of +3 and −2 at least one starting structure didn't settle, or rearranged the whole cell, and is left out. That near the valence-band top, and at so high a charge, (+3/+2) may not lie in the gap at all, given the error of the correction for the cell's size. That near the conduction-band bottom, and at so high a charge, (−1/−3) may not lie in the gap at all, given the error of the correction for the cell's size. The search stops at a charge of +3, though the defect has more electrons to lose. So a level may be missing, and the formation energy too high where the Fermi level is low.", "The remaining notes are on the crystal's structure and ground state.", "Learned potentials relaxed some other structures of this formula and put them higher, and DFT didn't calculate them, so one may still be lower."], "on_the_method": {"known_error": "This sort of defect wasn't checked systematically, but donors' levels deeper than 0.1 eV were 0.4 eV from measured ones on average, and anion vacancies' 0.6 eV; formation energies were 0.5 eV off for Schottky and Frenkel pairs, nearly all in halides, and a like calculation of neutral oxygen vacancies was 0.8 eV off."}}, "run_times": {"this_property": ["Our DFT code, r²SCAN single point (12 atoms, 48 k-points): 6 s on 4 vCPUs (Intel Xeon).", "Our DFT code, HSE06 single point with band energies (12 atoms, 64 k-points, bands at 1 k-point): 32 s on 16 vCPUs (AMD EPYC).", "Our DFT code, r²SCAN single point with band energies (12 atoms, 108 k-points, bands at 4 k-points): 8 s on 4 vCPUs (Intel Xeon).", "Our DFT code, r²SCAN DFPT Γ-point phonons, permittivity and Born charges with their ground state (12 atoms, 96 k-points, further k-points of its own for the field's response): 24 s on 16 vCPUs (AMD EPYC).", "pydefect, finite-size charge corrections, 38 runs: 2 to 4 s each on 4 vCPUs, summing to 99 s.", "Its runs, timed or not, include those on the perfect crystal, and any on an element, but not those behind its hull of competing phases."]}}